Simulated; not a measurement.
{"material": "β-Al₁.₂₅Ga₀.₇₅O₃/β-Al₀.₇₅Ga₁.₂₅O₃ on β-Al₁.₂₅Ga₀.₇₅O₃(−201)", "family": "junctions of β-Ga₂O₃'s alloys", "design": {"substrate": "beta-Al1.25Ga0.75O3", "face": "-201", "first": "beta-Al1.25Ga0.75O3", "second": "beta-Al0.75Ga1.25O3"}, "junction": "β-Al₁.₂₅Ga₀.₇₅O₃/β-Al₀.₇₅Ga₁.₂₅O₃ on β-Al₁.₂₅Ga₀.₇₅O₃(−201)", "structure": "β-gallia", "substrate": "β-Al₁.₂₅Ga₀.₇₅O₃", "face": "(−201)", "method": {"program": "dft", "version": "0.2.0 for most permittivities and relaxations of superlattices", "settings": "PAW at 520 eV. Each layer is relaxed in r²SCAN as a strained bulk crystal. Its band edges are those of a dielectric-dependent hybrid, which is PBE0 with its share of exact exchange set once to the inverse of the layer's electronic permittivity in r²SCAN. r²SCAN adds the shifts from a finer k-mesh and from spin–orbit coupling. The potentials at the atoms of an r²SCAN superlattice line up the two layers, whose middles are held while the interfaces relax, and the barriers are the mean of its two interfaces'."}, "check_against_measurements": {"summary": "The barrier for electrons was compared with 10 measured junctions of β-(Al,Ga)₂O₃ on β-Ga₂O₃ (Bhuiyan et al., 2020, 2021 and 2023; Wakabayashi et al., 2018), each a valence offset from photoemission plus measured gaps, with up to 52% Al, which was rounded to eighths. Its mean error was 0.07 eV in a value and 0.12 eV in a change between two junctions, but nine of the ten come from one laboratory and are uncertain by 0.15 to 0.2 eV, and four are on (100), which isn't offered here since its calculated value depends by up to 0.2 eV on where the alloy's cell is cut. The barrier for holes, on which the type of alignment rests, failed its check, and the face's effect, alloys with In or more Al, other substrates and the gaps are unchecked.", "properties": {"barrier for electrons": {"bar": "met", "least_change_taken_as_resolved": "0.2 eV"}}, "failed": {"barrier for holes": "an error in a change of 0.133 eV, against a bar of 0.06 and 0.125 for predicting no change"}}, "warnings": "An alloy is one small ordered cell, the interfaces are undoped, and the atoms don't vibrate. Whether a layer could be grown, or would relax its strain, separate or take another structure, is untested.", "definitions": "The barrier for electrons is the second layer's conduction edge less the first's, and that for holes is the first's valence edge less the second's. Of the four methods, the last is the result, and the only one that the check against measurements speaks of. The substrate only sets the lattice in the plane. Strain is positive under tension, against a lattice that in an alloy is interpolated linearly between calculated ones.", "barriers_from_the_first_layer_into_the_second_eV": {"r²SCAN": {"electrons": -0.449, "holes": -0.017}, "HSE06": {"electrons": -0.421, "holes": -0.032}, "dielectric-dependent hybrid": {"electrons": -0.488, "holes": -0.161}, "that hybrid with spin–orbit coupling": {"electrons": -0.488, "holes": -0.161}}, "calculated_alignment": "straddling (type I)", "layers": [{"material": "β-Al₁.₂₅Ga₀.₇₅O₃", "is_an_ordered_model_of_an_alloy": true, "strains_along_the_cell_vectors_in_the_plane_percent": [0.0, 0.0], "principal_strains_in_the_plane_percent": [0.0, 0.0], "strain_along_the_growth_percent": -0.06, "mean_bonds_A": {"Al–O": 1.931, "Al–O in tetrahedra": 1.783, "Ga–O in tetrahedra": 1.837}, "electronic_permittivity_r2scan": 3.25, "share_of_exact_exchange": 0.308, "orbitals_of_the_edges_r2scan": {"valence": {"O 2p": 0.98, "Al 3p": 0.006, "Ga 4p": 0.006}, "conduction": {"O 2s": 0.308, "O 2p": 0.065, "Al 3s": 0.234, "Al 3p": 0.005, "Ga 4s": 0.379, "Ga 4p": 0.009}}, "gap_eV": {"r²SCAN": 4.205, "HSE06": 5.343, "dielectric-dependent hybrid": 6.704, "that hybrid with spin–orbit coupling": 6.704}, "structure_before_relaxing_A": {"symbols": ["O", "O", "O", "O", "O", "O", "O", "O", "O", "O", "O", "O", "Al", "Al", "Al", "Al", "Al", "Ga", "Ga", "Ga"], "cell": [[14.392992, 0.0, 0.0], [0.0, 2.958, 0.0], [3.356877, 0.0, 4.594288]], "positions": [[3.21843, 0.0, 0.99696], [10.414926, 1.479, 0.99696], [12.756661, 0.0, 1.010743], [5.560165, 1.479, 1.010743], [8.028497, 0.0, 1.217486], [15.224993, 1.479, 1.217486], [9.721372, 0.0, 3.376801], [2.524876, 1.479, 3.376801], [4.993208, 0.0, 3.583544], [12.189704, 1.479, 3.583544], [14.531439, 0.0, 3.597327], [7.334943, 1.479, 3.597327], [4.913759, 0.0, 0.027566], [12.110255, 1.479, 0.027566], [12.83611, 0.0, 4.566722], [5.639614, 1.479, 4.566722], [14.390021, 0.0, 1.768801], [7.193524, 1.479, 1.768801], [3.359848, 0.0, 2.825487], [10.556345, 1.479, 2.825487]]}, "structure_after_relaxing_A": {"symbols": ["O", "O", "O", "O", "O", "O", "O", "O", "O", "O", "O", "O", "Al", "Al", "Al", "Al", "Al", "Ga", "Ga", "Ga"], "cell": [[14.392992, 0.0, 0.0], [0.0, 2.958, 0.0], [3.371488, 0.0, 4.591321]], "positions": [[3.213104, 0.0, 0.978586], [10.453659, 1.479, 0.957047], [12.804857, 0.0, 0.971766], [5.528813, 1.479, 0.986567], [8.090996, 0.0, 1.1694], [15.208325, 1.479, 1.220449], [9.678705, -0.0, 3.413154], [2.48955, 1.479, 3.399116], [5.014327, -0.0, 3.645226], [12.228328, 1.479, 3.604377], [14.536951, 0.0, 3.568071], [7.32262, 1.479, 3.627262], [4.88252, 0.0, 0.008225], [12.11879, 1.479, 0.01026], [12.887188, 0.0, 4.5588], [5.641974, 1.479, 4.615317], [14.390964, 0.0, 1.763645], [7.18686, 1.479, 1.763884], [3.386939, 0.0, 2.830987], [10.579333, 1.479, 2.821074]]}}, {"material": "β-Al₀.₇₅Ga₁.₂₅O₃", "is_an_ordered_model_of_an_alloy": true, "strains_along_the_cell_vectors_in_the_plane_percent": [-0.95, -1.1], "principal_strains_in_the_plane_percent": [-1.1, -0.95], "strain_along_the_growth_percent": 0.61, "mean_bonds_A": {"Al–O": 1.925, "Ga–O": 1.978, "Ga–O in tetrahedra": 1.838}, "electronic_permittivity_r2scan": 3.44, "share_of_exact_exchange": 0.291, "orbitals_of_the_edges_r2scan": {"valence": {"O 2p": 0.981, "Ga 4p": 0.007}, "conduction": {"O 2s": 0.31, "O 2p": 0.053, "Al 3s": 0.126, "Ga 4s": 0.494, "Ga 4p": 0.014}}, "gap_eV": {"r²SCAN": 3.739, "HSE06": 4.89, "dielectric-dependent hybrid": 6.055, "that hybrid with spin–orbit coupling": 6.055}, "structure_before_relaxing_A": {"symbols": ["O", "O", "O", "O", "O", "O", "O", "O", "O", "O", "O", "O", "Al", "Al", "Al", "Ga", "Ga", "Ga", "Ga", "Ga"], "cell": [[14.392992, 0.0, 0.0], [0.0, 2.958, 0.0], [3.406278, 0.0, 4.661679]], "positions": [[3.22915, 0.0, 1.011584], [10.425646, 1.479, 1.011584], [12.76753, 0.0, 1.025569], [5.571034, 1.479, 1.025569], [8.041588, 0.0, 1.235345], [15.238084, 1.479, 1.235345], [9.757682, 0.0, 3.426334], [2.561186, 1.479, 3.426334], [5.031741, 0.0, 3.636109], [12.228237, 1.479, 3.636109], [14.57012, 0.0, 3.650094], [7.373624, 1.479, 3.650094], [4.914055, 0.0, 0.02797], [12.110551, 1.479, 0.02797], [12.885215, 0.0, 4.633708], [5.688719, 1.479, 4.633708], [14.40904, 0.0, 1.794746], [7.212544, 1.479, 1.794746], [3.39023, 0.0, 2.866932], [10.586726, 1.479, 2.866932]]}, "structure_after_relaxing_A": {"symbols": ["O", "O", "O", "O", "O", "O", "O", "O", "O", "O", "O", "O", "Al", "Al", "Al", "Ga", "Ga", "Ga", "Ga", "Ga"], "cell": [[14.392992, 0.0, 0.0], [0.0, 2.958, 0.0], [3.372968, 0.0, 4.661105]], "positions": [[3.271635, 0.0, 0.997522], [10.420566, 1.479, 0.985506], [12.707329, -0.0, 0.996956], [5.573915, 1.479, 0.971181], [8.090338, 0.0, 1.192905], [15.219114, 1.479, 1.242822], [9.716857, -0.0, 3.454105], [2.468246, 1.479, 3.474668], [5.01209, 0.0, 3.600297], [12.240905, 1.479, 3.667287], [14.525877, -0.0, 3.696223], [7.4012, 1.479, 3.658643], [4.938797, 0.0, 0.001241], [12.076701, 1.479, 0.01678], [12.864215, -0.0, 4.661259], [5.656858, 1.479, 4.648018], [14.326084, -0.0, 1.840536], [7.201384, 1.479, 1.801299], [3.345833, -0.0, 2.855039], [10.601657, 1.479, 2.848762]]}}], "superlattice": {"thicknesses_A": {"β-Al₀.₇₅Ga₁.₂₅O₃": 14.0, "β-Al₁.₂₅Ga₀.₇₅O₃": 13.8}, "atoms_held": [1, 4, 7, 10, 13, 16, 19, 22, 25, 28, 31, 34, 37, 40, 43, 46, 49, 52, 55, 58, 61, 64, 67, 70, 73, 76, 79, 82, 85, 88, 91, 94, 97, 100, 103, 106, 109, 112, 115, 118], "structure_before_relaxing_A": {"symbols": ["O", "O", "O", "O", "O", "O", "O", "O", "O", "O", "O", "O", "O", "O", "O", "O", "O", "O", "O", "O", "O", "O", "O", "O", "O", "O", "O", "O", "O", "O", "O", "O", "O", "O", "O", "O", "Al", "Al", "Al", "Al", "Al", "Al", "Al", "Al", "Al", "Ga", "Ga", "Ga", "Ga", "Ga", "Ga", "Ga", "Ga", "Ga", "Ga", "Ga", "Ga", "Ga", "Ga", "Ga", "O", "O", "O", "O", "O", "O", "O", "O", "O", "O", "O", "O", "O", "O", "O", "O", "O", "O", "O", "O", "O", "O", "O", "O", "O", "O", "O", "O", "O", "O", "O", "O", "O", "O", "O", "O", "Al", "Al", "Al", "Al", "Al", "Al", "Al", "Al", "Al", "Al", "Al", "Al", "Al", "Al", "Al", "Ga", "Ga", "Ga", "Ga", "Ga", "Ga", "Ga", "Ga", "Ga"], "cell": [[14.392992, 0.0, 0.0], [0.0, 2.958, 0.0], [5.840376, 0.0, 27.757278]], "positions": [[3.271635, 0.0, 0.997522], [6.644603, 0.0, 5.658627], [10.017571, 0.0, 10.319732], [10.420566, 1.479, 0.985506], [13.793534, 1.479, 5.646611], [2.77351, 1.479, 10.307716], [12.707329, 0.0, 0.996956], [1.687305, 0.0, 5.658061], [5.060273, 0.0, 10.319166], [5.573915, 1.479, 0.971181], [8.946883, 1.479, 5.632286], [12.319851, 1.479, 10.293391], [8.090338, 0.0, 1.192905], [11.463306, 0.0, 5.85401], [14.836274, 0.0, 10.515115], [0.826122, 1.479, 1.242822], [4.19909, 1.479, 5.903927], [7.572058, 1.479, 10.565032], [9.716857, 0.0, 3.454105], [13.089825, 0.0, 8.11521], [16.462793, 0.0, 12.776315], [2.468246, 1.479, 3.474668], [5.841214, 1.479, 8.135773], [9.214182, 1.479, 12.796878], [5.01209, 0.0, 3.600297], [8.385058, 0.0, 8.261402], [11.758026, 0.0, 12.922507], [12.240905, 1.479, 3.667287], [15.613873, 1.479, 8.328392], [4.593849, 1.479, 12.989497], [14.525877, 0.0, 3.696223], [3.505853, 0.0, 8.357328], [6.878821, 0.0, 13.018433], [7.4012, 1.479, 3.658643], [10.774168, 1.479, 8.319748], [14.147136, 1.479, 12.980853], [4.938797, 0.0, 0.001241], [8.311765, 0.0, 4.662346], [11.684733, 0.0, 9.323451], [12.076701, 1.479, 0.01678], [1.056677, 1.479, 4.677885], [4.429645, 1.479, 9.33899], [12.864215, 0.0, 4.661259], [16.237183, 0.0, 9.322364], [5.217159, 0.0, 13.983469], [5.656858, 1.479, 4.648018], [9.029826, 1.479, 9.309123], [12.402794, 1.479, 13.970228], [14.326084, 0.0, 1.840536], [3.30606, 0.0, 6.501641], [6.679028, 0.0, 11.162746], [7.201384, 1.479, 1.801299], [10.574352, 1.479, 6.462404], [13.94732, 1.479, 11.123509], [3.345833, 0.0, 2.855039], [6.718801, 0.0, 7.516144], [10.091769, 0.0, 12.177249], [10.601657, 1.479, 2.848762], [13.974625, 1.479, 7.509867], [2.954601, 1.479, 12.170972], [13.332008, 0.0, 14.961901], [16.703496, 0.0, 19.553222], [5.681992, 0.0, 24.144543], [6.179571, 1.479, 14.940362], [9.551059, 1.479, 19.531683], [12.922547, 1.479, 24.123004], [8.530769, 0.0, 14.955081], [11.902257, 0.0, 19.546402], [15.273745, 0.0, 24.137723], [15.647717, 1.479, 14.969882], [4.626213, 1.479, 19.561203], [7.997701, 1.479, 24.152524], [3.816908, 0.0, 15.152715], [7.188396, 0.0, 19.744036], [10.559884, 0.0, 24.335357], [10.934237, 1.479, 15.203764], [14.305725, 1.479, 19.795085], [17.677213, 1.479, 24.386406], [5.404617, 0.0, 17.396469], [8.776105, 0.0, 21.98779], [12.147593, 0.0, 26.579111], [12.608454, 1.479, 17.382431], [15.979942, 1.479, 21.973752], [19.35143, 1.479, 26.565073], [15.133231, 0.0, 17.628541], [18.504719, 0.0, 22.219862], [7.483215, 0.0, 26.811183], [7.95424, 1.479, 17.587692], [11.325728, 1.479, 22.179013], [14.697216, 1.479, 26.770334], [10.262863, 0.0, 17.551386], [13.634351, 0.0, 22.142707], [17.005839, 0.0, 26.734028], [17.441524, 1.479, 17.610577], [6.42002, 1.479, 22.201898], [9.791508, 1.479, 26.793219], [15.001424, 0.0, 13.99154], [3.97992, 0.0, 18.582861], [7.351408, 0.0, 23.174182], [7.844702, 1.479, 13.993575], [11.21619, 1.479, 18.584896], [14.587678, 1.479, 23.176217], [8.6131, 0.0, 18.542115], [11.984588, 0.0, 23.133436], [15.356076, 0.0, 27.724757], [15.760878, 1.479, 18.598632], [19.132366, 1.479, 23.189953], [2.270486, 1.479, 0.023996], [10.116876, 0.0, 15.74696], [13.488364, 0.0, 20.338281], [16.859852, 0.0, 24.929602], [17.305764, 1.479, 15.747199], [6.28426, 1.479, 20.33852], [9.655748, 1.479, 24.929841], [13.505843, 0.0, 16.814302], [16.877331, 0.0, 21.405623], [5.855827, 0.0, 25.996944], [6.305245, 1.479, 16.804389], [9.676733, 1.479, 21.39571], [13.048221, 1.479, 25.987031]]}, "structure_after_relaxing_A": {"symbols": ["O", "O", "O", "O", "O", "O", "O", "O", "O", "O", "O", "O", "O", "O", "O", "O", "O", "O", "O", "O", "O", "O", "O", "O", "O", "O", "O", "O", "O", "O", "O", "O", "O", "O", "O", "O", "Al", "Al", "Al", "Al", "Al", "Al", "Al", "Al", "Al", "Ga", "Ga", "Ga", "Ga", "Ga", "Ga", "Ga", "Ga", "Ga", "Ga", "Ga", "Ga", "Ga", "Ga", "Ga", "O", "O", "O", "O", "O", "O", "O", "O", "O", "O", "O", "O", "O", "O", "O", "O", "O", "O", "O", "O", "O", "O", "O", "O", "O", "O", "O", "O", "O", "O", "O", "O", "O", "O", "O", "O", "Al", "Al", "Al", "Al", "Al", "Al", "Al", "Al", "Al", "Al", "Al", "Al", "Al", "Al", "Al", "Ga", "Ga", "Ga", "Ga", "Ga", "Ga", "Ga", "Ga", "Ga"], "cell": [[14.392992, 0.0, 0.0], [0.0, 2.958, 0.0], [5.840376, 0.0, 27.757278]], "positions": [[3.226022, -0.0, 1.000904], [6.644603, 0.0, 5.658627], [10.017746, -0.0, 10.311221], [10.433701, 1.479, 0.966792], [13.793534, 1.479, 5.646611], [2.773959, 1.479, 10.306755], [12.723853, 0.0, 0.983108], [1.687305, 0.0, 5.658061], [5.0614, 0.0, 10.322082], [5.552893, 1.479, 0.997744], [8.946883, 1.479, 5.632286], [12.314658, 1.479, 10.291241], [8.090334, -0.0, 1.188869], [11.463306, 0.0, 5.85401], [14.836569, -0.0, 10.511541], [0.874836, 1.479, 1.220808], [4.19909, 1.479, 5.903927], [7.569, 1.479, 10.558539], [9.715699, -0.0, 3.443707], [13.089825, 0.0, 8.11521], [16.467032, 0.0, 12.774184], [2.47016, 1.479, 3.482141], [5.841214, 1.479, 8.135773], [9.213275, 1.479, 12.772056], [5.009505, -0.0, 3.601153], [8.385058, 0.0, 8.261402], [11.745333, -0.0, 12.928272], [12.23646, 1.479, 3.6662], [15.613873, 1.479, 8.328392], [4.603732, 1.479, 12.980826], [14.527155, -0.0, 3.681892], [3.505853, 0.0, 8.357328], [6.894993, 0.0, 13.021167], [7.400808, 1.479, 3.658541], [10.774168, 1.479, 8.319748], [14.13841, 1.479, 12.96568], [4.903249, -0.0, 0.036498], [8.311765, 0.0, 4.662346], [11.681827, -0.0, 9.317239], [12.083604, 1.479, -0.001181], [1.056677, 1.479, 4.677885], [4.432073, 1.479, 9.339282], [12.863029, -0.0, 4.653069], [16.237183, 0.0, 9.322364], [5.235305, 0.0, 13.967946], [5.656279, 1.479, 4.647688], [9.029826, 1.479, 9.309123], [12.379104, 1.479, 13.976834], [14.357417, 0.0, 1.814868], [3.30606, 0.0, 6.501641], [6.683323, 0.0, 11.166177], [7.201337, 1.479, 1.800717], [10.574352, 1.479, 6.462404], [13.94389, 1.479, 11.111886], [3.341875, -0.0, 2.85932], [6.718801, 0.0, 7.516144], [10.088975, -0.0, 12.163812], [10.602966, 1.479, 2.838073], [13.974625, 1.479, 7.509867], [2.960761, 1.479, 12.166469], [13.380309, 0.0, 14.956234], [16.703496, 0.0, 19.553222], [5.682375, 0.0, 24.153667], [6.166536, 1.479, 14.959349], [9.551059, 1.479, 19.531683], [12.922378, 1.479, 24.123806], [8.512867, -0.0, 14.971483], [11.902257, 0.0, 19.546402], [15.273356, -0.0, 24.135327], [15.670637, 1.479, 14.942705], [4.626213, 1.479, 19.561203], [8.002991, 1.479, 24.155047], [3.81872, 0.0, 15.156527], [7.188396, 0.0, 19.744036], [10.559374, 0.0, 24.338192], [10.883121, 1.479, 15.225301], [14.305725, 1.479, 19.795085], [17.678689, 1.479, 24.391538], [5.405666, 0.0, 17.406823], [8.776105, 0.0, 21.98779], [12.147008, 0.0, 26.581248], [12.605464, 1.479, 17.372668], [15.979942, 1.479, 21.973752], [19.355328, 1.479, 26.59257], [15.134526, 0.0, 17.627963], [18.504719, 0.0, 22.219862], [7.499533, 0.0, 26.807022], [7.958333, 1.479, 17.589982], [11.325728, 1.479, 22.179013], [14.690383, 1.479, 26.778313], [10.261348, 0.0, 17.565311], [13.634351, 0.0, 22.142707], [16.99364, -0.0, 26.732577], [17.44172, 1.479, 17.610362], [6.42002, 1.479, 22.201898], [9.803685, 1.479, 26.807909], [15.039617, 0.0, 13.954423], [3.97992, 0.0, 18.582861], [7.354594, 0.0, 23.180425], [7.839073, 1.479, 14.01194], [11.21619, 1.479, 18.584896], [14.585568, 1.479, 23.175881], [8.613944, 0.0, 18.550794], [11.984588, 0.0, 23.133436], [15.33927, -0.0, 27.741681], [15.761551, 1.479, 18.598677], [19.132366, 1.479, 23.189953], [2.295932, 1.479, 0.019459], [10.086446, -0.0, 15.771039], [13.488364, 0.0, 20.338281], [16.856277, -0.0, 24.928053], [17.307627, 1.479, 15.747026], [6.28426, 1.479, 20.33852], [9.659981, 1.479, 24.941794], [13.509418, 0.0, 16.809557], [16.877331, 0.0, 21.405623], [5.860774, 0.0, 26.011212], [6.304532, 1.479, 16.815841], [9.676733, 1.479, 21.39571], [13.044668, 1.479, 25.990898]]}}, "run_times": ["r²SCAN relaxation of a strained layer in the DFT code, 2 runs (20 atoms): 39 to 46 s each on 16 vCPUs (AMD EPYC, Intel Xeon).", "r²SCAN bands and permittivity of a strained layer in the DFT code, 2 runs (20 atoms): 48 to 59 s each on 16 vCPUs (AMD EPYC).", "r²SCAN, HSE06, dielectric-dependent hybrid and spin–orbit levels of a strained layer in the DFT code, 2 runs (20 atoms): 40 to 53 s each on 16 vCPUs (AMD EPYC, Intel Xeon).", "r²SCAN relaxation of the superlattice (120 atoms): 65 s on 16 vCPUs (AMD EPYC)."]}